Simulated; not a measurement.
{"formula": "La5Sb2AsN", "space_group": "P4/mmm", "property": "plasma frequency and Fermi velocity", "method": {"name": "r²SCAN+rVV10", "program": "The DFT code and BoltzTraP2 26.3.1", "known_error": "In our tests on 28 metals, its plasma frequencies missed the measured ones by 13% in the median and were mostly too high, most of all in the magnets Fe and FeSn, at 1.7 and 2.6 times the measured."}, "notes": ["BoltzTraP2 interpolated the bands from 216 irreducible k-points. The sums over the Fermi surface are at 300 K, without spin–orbit coupling. The plasma frequency is Drude's, unscreened. All electrons are taken to have one mean free path λ, which isn't calculated. Correlations that make electrons heavier are left out."], "caution": "The crystal's structure or ground state is in some doubt; see the notes after the results.", "values": {"plasma_frequency_eV": 2.9, "rms_fermi_velocity_1e5_m_per_s": 3.76, "resistivity_times_mean_free_path_1e-16_ohm_m2": 23.6, "lowest_plasma_frequency_eV": 1.54, "highest_plasma_frequency_eV": 3.38, "resistivity_times_mean_free_path_along_best_axis_1e-16_ohm_m2": 17.9, "resistivity_times_mean_free_path_along_worst_axis_1e-16_ohm_m2": 66.8}, "structure": {"cell": {"a": 4.751, "c": 11.902}, "sites": [["La", "1a", 0, 0, 0], ["La", "2e", 0, 0.5, 0.5], ["La", "2h", 0.5, 0.5, 0.244], ["Sb", "2g", 0, 0, 0.2857], ["As", "1c", 0.5, 0.5, 0], ["N", "1d", 0.5, 0.5, 0.5]], "relaxed_in": "r²SCAN+rVV10", "starting_structure": "a calculated one from the Alexandria database"}, "ground_state": {"method": "r²SCAN+rVV10", "program": "dft", "energy_above_hull_meV_per_atom": 103, "magnetic_order": "none", "kind_of_order_is_decided_in_this_method": false}, "notes_on_the_results": {"notes": ["The plasma frequency is 3.38 eV in the ab plane and 1.54 along c, with a root mean square of 2.90. On their own k-mesh, these sums have 0.68 states per eV and atom at the Fermi level.", "The resistivity times λ is 17.9 × 10⁻¹⁶ Ω m² in the ab plane and 66.8 along c, with a harmonic mean of 23.6.", "The remaining notes are on the crystal's structure and ground state.", "The magnetic order is undecided, since the lowest states are too close to rank with confidence."]}, "run_times": {"this_property": ["r²SCAN+rVV10 single point with band energies, 5 runs (9 atoms, 192 k-points): from 5 s (bands at 40 k-points) to 28 s (bands at 320 k-points) on 16 vCPUs, summing to 73 s.", "BoltzTraP2, band interpolation and Boltzmann transport, 3 runs (9 atoms, 7 bands): from 2 s (40 irreducible k-points) to 3 s (216 irreducible k-points) on 4 vCPUs (AMD EPYC), summing to 8 s.", "Together these used 20 vCPU-minutes."]}}